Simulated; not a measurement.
{"formula": "RbPbBr3", "space_group": "Cmcm", "property": "refractive index and optical absorption", "method": {"name": "r²SCAN+rVV10 by independent particles, moved to HSE06's gap, without excitons, local fields, phonons or spin–orbit coupling", "program": "dft", "known_error": "In our tests on 54 crystals with direct gaps over 1.2 eV, it missed the refractive index measured below the gap by 3% on average, while Abbe numbers were about a quarter too high, and absorption near the edge was often only half the measured."}, "notes": ["If p, d or f levels of Pb form a band edge, spin–orbit coupling mixes them, which can shrink the spread between polarisations.", "The onsets share the error of HSE06's gap. In our tests on 56 compounds of Tl, Pb or Bi, HSE06 without spin–orbit coupling missed the measured gap by 0.5 eV on average, and was usually too wide.", "If this is a halide perovskite, its gap with the coupling is far too narrow: in our tests by 0.5 eV with germanium, and in static cubic cells by 1.1 to 2.1 with tin and 1.5 with lead.", "Coordinates of k are in the reciprocal axes of the conventional cell.", "The remaining notes are on the crystal's structure and ground state.", "Without spin–orbit coupling, the gap in r²SCAN+rVV10 of a halide of Tl or Pb is typically about 10% too narrow.", "With spin–orbit coupling a gap in r²SCAN+rVV10 is usually too narrow, so it needn't be nearer the real one than the gap without."], "caution": "Some of these results are doubtful; see the notes after them.", "structure": {"cell": {"a": 4.418, "b": 14.231, "c": 11.259}, "sites": [["Rb", "4c", 0, 0.25, 0.25], ["Pb", "4a", 0, 0, 0], ["Br", "4c", 0, 0.9318, 0.25], ["Br", "8f", 0, 0.3583, 0.5514]], "relaxed_in": "r²SCAN+rVV10", "starting_structure": "a calculated one from the Materials Project"}, "values": {"refractive_index_at_long_wavelengths": 2.01, "electronic_permittivity": 4.03, "refractive_index_at_589_nm": 2.09, "refractive_index_at_589_nm_by_polarisation": {"along a": 2.09, "along b": 2.05, "along c": 2.14}, "birefringence_at_long_wavelengths": 0.056, "birefringence_at_589_nm": 0.081, "abbe_number": 16, "onset_of_direct_absorption_at_1_per_μm_eV": 3.7, "onset_above_band_gap_eV": 0.15, "onset_of_direct_absorption_at_10_per_μm_eV": 4.02, "direct_absorption_at_589_nm_per_μm": 0, "efficiency_of_an_ideal_solar_cell_0.5_μm_thick_by_direct_absorption_percent": 0.5}, "ground_state": {"method": "r²SCAN+rVV10", "program": "dft", "energy_above_hull_meV_per_atom": 8, "magnetic_order": "none"}, "notes_on_the_results": {"notes": ["Every transition is moved up by 0.44 eV, which makes the least direct gap 3.64 eV, as in HSE06. The band gap in HSE06 is 3.55 eV, and without phonons nothing is absorbed between the two.", "The transition across r²SCAN+rVV10's least direct gap, at the zone-boundary point k = (0, 1, 0), is allowed: its Kane energy 2|p|²/m is 2.15 eV, as a mean over polarisations (0.00 along a, 2.8 along b and 3.6 along c). That is summed over the 2 transitions within about 0.03 eV of the lowest.", "Some polarisation reaches 1 per μm at 3.67 eV, and at 4.17 eV all of them do, a spread of 0.49 eV. By axis, it is first reached at 4.17 eV along a, 3.67 eV along b and 3.68 eV along c.", "Up to 11 eV, the mean ε₂, smoothed by 0.1 eV, has peaks of 7.5 at 5.6 eV and 3.6 at 8.9 eV.", "Spin–orbit coupling, which is left out, narrows the least direct gap by 0.82 eV, and may move the onsets by as much. A solar cell's efficiency could be far from this one."]}, "run_times": {"this_property": ["HSE06 single point with band energies (10 atoms, 20 k-points, bands at 6 k-points): 25 s on 16 vCPUs (Intel Xeon).", "r²SCAN+rVV10 single point with independent-particle optics (10 atoms, 81 k-points, 105 bands, k·p interpolation between the k-points): 2.1 min on 4 vCPUs (Intel Xeon).", "r²SCAN+rVV10 single point with independent-particle optics (10 atoms, 81 k-points, 1 k-point for the optics, 25 empty bands): 57 s on 4 vCPUs (Intel Xeon).", "Together these used 19 vCPU-minutes."]}}